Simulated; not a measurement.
{"formula": "AlP", "space_group": "F-43m", "property": "a dopant's or impurity's charge states, levels and formation energy", "of": {"defect": "Cd on Al's site"}, "series": ["Guests on Al's site in AlP (F-43m)", "Cd on Al's site in different crystals"], "results": {"r²SCAN": {"method": {"name": "r²SCAN supercell at one k-point, searched from several starting structures in PBEsol, corrected for its size, and set against HSE06's band edges, with the energies of the states that are stable or nearly so from a larger supercell of 128 atoms", "program": "VASP 6.6.1 for the supercells and the alignment of the band edges, and our DFT code for the host's permittivities, gap in HSE06 and competing phases, with our own scripts for the search, the relaxations and the size correction", "known_error": "As it's run here, 23 levels of single acceptors were 0.20 eV from measured ones on average, or 48% of their mean depth, and mostly too deep. It gave no value for 1 more, which may be the harder ones. The tests of the method as it's run here weren't blind: the calculation, and our rules for which values count, were refined after results on those cases had been seen, though nothing was fitted to them. With earlier builds and no larger supercell, a blind test missed our pass mark on 15 acceptors, whose depths were 0.20 eV from measured ones on average (75% of the mean depth), and mostly too large. Localised holes have come out as much as 0.8 eV too deep, which for Zn in Ga₂O₃ was 108% of the measured depth. Formation energies were checked only for 8 interstitial 3d metals in Si, and were 0.43 eV (16%) from measured ones on average, and mostly too low.", "formation_energies": "They are VASP's, all lowered by 0.02 eV, which is our DFT code's difference from it on single points at a charge of −1, each with its own elements. That is because VASP's PAW files here are lighter."}, "values": {"host_band_gap_in_HSE06_eV": 2.28, "stable_charges": [0, -1], "further_charges_may_be_stable": true, "transition_levels": [{"charges": "0/-1", "rests_on": "the carrier's orbital in the distorted cell without it, which avoids self-interaction", "above_valence_band_eV": 0.64, "below_conduction_band_eV": 1.65, "kind": "hole localised at the defect"}], "formation_energy_with_fermi_level_at_valence_band_top_eV": {"0": 1.23, "-1": 1.86}, "formation_energy_with_fermi_level_in_mid_gap_eV": 0.72, "growth_for_these_energies": {"favours_the_defect": "most", "chemical_potentials_from_elements_at_0_K_eV": {"Cd": -0.07, "Al": -1.23}, "in_equilibrium_with": ["solid Cd₃P₂ from the Materials Project", "solid CdP₂ from the Materials Project"]}, "unpaired_electrons": {"0": 1, "-1": 0}}, "bader_charges": {"method": "Bader's partition of r²SCAN's density in our DFT code, on VASP's structures and spins, in units of e. They are usually much smaller than formal charges.", "by_the_cell's_charge": {"−1": {"guest": 0.58, "atom_that_it_replaces": 2.21, "nearest_neighbours": [{"element": "P", "count": 4, "mean_charge": -1.99, "in_the_perfect_crystal": -2.21}]}}}, "second_code": {"method": "Our DFT code repeated the stable states in r²SCAN as single points on VASP's structures and spins, with its own PAW files and its own energies of the elements. It then searched each for a lower electronic state, with the spin free and the atoms held. The structures, the band edges, any change in a larger supercell and any hydrogen-like estimate are taken from the first calculation, so those aren't checked. For a localised carrier only the closed shell at its structure was repeated, since its energy is taken from that.", "levels_above_valence_band": {"(0/−1)": {"VASP_eV": 0.64, "dft_eV": 0.62, "difference_as_percent_of_the_gap": -0.6}}, "formation_energy_from_the_elements_in_mid_gap": {"VASP_eV": 1.9, "dft_eV": 1.87, "difference_as_percent": -1.2}, "search_by_charge": {"−1": "It found no state more than 0.05 eV lower."}}}, "HSE06": {"method": {"name": "HSE06 supercell at one k-point, with the atoms relaxed from where r²SCAN left them after a search in PBEsol, and corrected for its size, with r²SCAN's changes of energy in a larger supercell of 128 atoms", "program": "Our DFT code, after the semilocal runs in VASP 6.6.1, with our own scripts for the search, the relaxations and the size correction", "known_error": "As it's run here, 22 levels of single acceptors were 0.12 eV from measured ones on average, or 29% of their mean depth. It gave no value for 2 more, which may be the harder ones. The tests of the method as it's run here weren't blind: the calculation, and our rules for which values count, were refined after results on those cases had been seen, though nothing was fitted to them. It usually binds a localised hole less deeply than the study in r²SCAN does."}, "values": {"host_band_gap_eV": 2.28, "stable_charges": [0, -1], "further_charges_may_be_stable": true, "transition_levels": [{"charges": "0/-1", "above_valence_band_eV": 0.58, "below_conduction_band_eV": 1.7, "doubt": "One of its states may have a widely spread carrier, so it is less sure"}]}}, "DD-RSH-CAM": {"method": {"name": "DD-RSH-CAM supercell at one k-point, with the atoms relaxed from where r²SCAN left them after a search in PBEsol, and corrected for its size, with r²SCAN's changes of energy in a larger supercell of 128 atoms", "program": "Our DFT code, after the semilocal runs in VASP 6.6.1, with our own scripts for the search, the relaxations and the size correction", "known_error": "As it's run here, 20 levels of single acceptors were 0.53 eV from measured ones on average, or 122% of their mean depth, and mostly too deep. We count that as a miss. It gave no value for 4 more, which may be the harder ones. The tests of the method as it's run here weren't blind: the calculation, and our rules for which values count, were refined after results on those cases had been seen, though nothing was fitted to them. Localised holes have come out over 1 eV too deep, which for Li in MgO is over 150% of the measured depth."}, "values": {"stable_charges": null, "transition_levels": null}}}, "agreement": "The functionals r²SCAN and HSE06 agree that this defect can turn negative (an acceptor level), and that it is stable at a charge of 0 and −1. A level counts here however deep it is, and needn't dope the crystal. Further charges may be stable in each. The defect has no settled list of charges in DD-RSH-CAM. The one level that can be compared is (0/−1): r²SCAN and HSE06 put it 28% and 25% of the way up their gaps, and differ by 3% of the gap. Levels that aren't settled in DD-RSH-CAM are left out of this comparison, and may differ more. These results aren't independent: the hybrids start from r²SCAN's structures and spins, or from each other's, and try no other charge, and r²SCAN takes HSE06's band edges.", "formation_energy_from_the_elements_in_mid_gap": {"about": "The guest comes from its element at 0 K, and any atom that it replaces returns to its own, so no compound limits their chemical potentials. The Fermi level is in the middle of HSE06's gap, and each method has its own lowest charge there. The elements have r²SCAN's structures and magnetic orders in each method, but for weak moments and moves worth under 0.05 eV, and any change that r²SCAN found in a larger supercell is added in each. Unless it's noted otherwise, the r²SCAN and rev-vdW-DF2 values are VASP's, shifted by our DFT code's difference from it on single points in r²SCAN. The HSE06 value comes from the same code and supercells as its levels, with no dispersion forces. The rev-vdW-DF2 value comes from single points in VASP on r²SCAN's structures and spins, at each charge within 0.5 eV of the lowest in r²SCAN. HSE06's and rev-vdW-DF2's formation energies haven't been checked against measurements.", "r²SCAN": {"program": "VASP, shifted towards our DFT code", "charge": -1, "energy_eV": 1.87}, "HSE06": {"program": "our DFT code", "charge": -1, "energy_eV": 1.89, "by_charge_with_fermi_level_at_valence_band_top_eV": {"0": 2.45, "−1": 3.04}}, "rev-vdW-DF2": {"program": "VASP, shifted towards our DFT code", "charge": -1, "energy_eV": 1.9}, "agreement": {"on_the_sign": "they agree", "spread_eV": 0.03, "spread_as_percent_of_the_mean_size": 2}}, "explaining_quantities": {"about": "These are for the first supercell, and the charges that came out stable, except those whose energy is only an estimate. Each functional relaxes from the last one's structure, and stops once it's predicted to gain under 8 meV more (16 in r²SCAN, after its first step), so distances may be a few hundredths of an Å off its own minimum, or still the last one's. One k-point can split bonds that should be equal, by as much as 6% for a soft centre in a narrow gap, and so a splitting of that size doesn't show a real distortion. A guest's move off its site may be false too. Orbitals are Kohn–Sham ones at the supercell's one k-point, which misses the band edges, and count from that functional's own valence-band top with no correction for the cell's charge, so they aren't transition levels. The nearest atoms needn't all be bonded.", "host_band_edges_on_r²SCAN's_structure_with_the_mean_potentials_aligned": {"r²SCAN": {"valence_band_top_eV": 0.0, "conduction_band_bottom_eV": 1.93}, "HSE06": {"valence_band_top_eV": -0.3, "conduction_band_bottom_eV": 1.98}}, "host_static_permittivity_in_r²SCAN_principal_values": [9.5, 9.5, 9.5], "r²SCAN": {"moments_and_shares": "within VASP's atomic spheres", "nearest_atoms_of_the_replaced_atom_Å": {"P": [2.37, 2.37, 2.37, 2.37]}, "by_charge": {"0": {"nearest_atoms_Å": {"P": [2.49, 2.5, 2.56, 2.59]}, "guest_off_its_site_Å": 0.06, "largest_move_of_a_host_atom_Å": 0.17, "percent_of_the_trapped_carrier_on_the_guest": 12}, "-1": {"nearest_atoms_Å": {"P": [2.5, 2.51, 2.52, 2.52]}, "guest_off_its_site_Å": 0.04, "largest_move_of_a_host_atom_Å": 0.16, "the_cell's_moment_μB": 0, "highest_filled_orbital": {"eV": 0.29, "percent_on_the_guest": 11}, "lowest_empty_orbital": {"eV": 2.56, "percent_on_the_guest": 1}}}}, "HSE06": {"moments_and_shares": "Hirshfeld's and Voronoi's, in our DFT code", "nearest_atoms_of_the_replaced_atom_Å": {"P": [2.37, 2.37, 2.37, 2.37]}, "by_charge": {"0": {"nearest_atoms_Å": {"P": [2.47, 2.47, 2.57, 2.57]}, "guest_off_its_site_Å": 0.07, "largest_move_of_a_host_atom_Å": 0.16, "the_cell's_moment_μB": 1, "moment_on_the_guest_μB": 0.09, "highest_filled_orbital": {"eV": -0.03, "percent_on_the_guest": 3}, "lowest_empty_orbital": {"eV": 0.68, "percent_on_the_guest": 8}}, "-1": {"nearest_atoms_Å": {"P": [2.49, 2.49, 2.5, 2.5]}, "guest_off_its_site_Å": 0.04, "largest_move_of_a_host_atom_Å": 0.15, "the_cell's_moment_μB": 0, "highest_filled_orbital": {"eV": 0.2, "percent_on_the_guest": 7}, "lowest_empty_orbital": {"eV": 2.94, "percent_on_the_guest": 1}}}}, "DD-RSH-CAM": {"moments_and_shares": "Hirshfeld's and Voronoi's, in our DFT code", "nearest_atoms_of_the_replaced_atom_Å": {"P": [2.37, 2.37, 2.37, 2.37]}, "by_charge": {"0": {"is_settled": false, "nearest_atoms_Å": {"P": [2.49, 2.49, 2.59, 2.59]}, "guest_off_its_site_Å": 0.07, "largest_move_of_a_host_atom_Å": 0.18, "the_cell's_moment_μB": 1, "moment_on_the_guest_μB": 0.08, "highest_filled_orbital": {"eV": 0.0, "percent_on_the_guest": 10}, "lowest_empty_orbital": {"eV": 0.96, "percent_on_the_guest": 8}}, "-1": {"is_settled": false, "no_atom_moved_in_this_functional": true, "nearest_atoms_Å": {"P": [2.5, 2.51, 2.52, 2.52]}, "guest_off_its_site_Å": 0.04, "largest_move_of_a_host_atom_Å": 0.16, "the_cell's_moment_μB": 0, "highest_filled_orbital": {"eV": 0.21, "percent_on_the_guest": 7}, "lowest_empty_orbital": {"eV": 3.14, "percent_on_the_guest": 1}}}}}, "structure": {"host": {"relaxed_in": "r²SCAN", "relaxed_by": "our DFT code", "cell": {"a": 5.478}, "sites": [["Al", "4a", 0, 0, 0], ["P", "4c", 0.25, 0.25, 0.25]], "starting_structure": "a measured one from the Crystallography Open Database"}, "defect_in_r²SCAN": {"supercell_vectors_Å": [[-8.218, 0.0, 8.218], [0.0, 8.218, 8.218], [-8.218, 8.218, 0.0]], "the_16_nearest_atoms_from_the_guest_by_charge_Å": {"0": [["P", -1.44, 1.39, -1.48], ["P", 1.48, 1.38, 1.45], ["P", -1.43, -1.55, 1.45], ["P", 1.47, -1.55, -1.46], ["Al", -2.73, 2.69, -0.03], ["Al", 0.04, 2.69, 2.74], ["Al", -2.72, -0.03, 2.73], ["Al", 0.0, 2.7, -2.75], ["Al", 2.76, 2.7, 0.02], ["Al", 2.75, -0.02, -2.74], ["Al", -2.73, -0.05, -2.76], ["Al", 2.77, -0.05, 2.75], ["Al", -2.74, -2.82, -0.02], ["Al", 0.03, -2.82, 2.76], ["Al", 0.0, -2.82, -2.76], ["Al", 2.78, -2.82, 0.02]], "-1": [["P", -1.46, 1.42, -1.46], ["P", 1.46, 1.42, 1.46], ["P", 1.45, -1.48, -1.44], ["P", -1.43, -1.48, 1.45], ["Al", -2.74, 2.71, -0.02], ["Al", -0.01, 2.71, -2.74], ["Al", 0.03, 2.7, 2.75], ["Al", 2.75, 2.71, 0.03], ["Al", -2.74, -0.02, -2.74], ["Al", -2.74, -0.06, 2.75], ["Al", 2.75, -0.06, -2.74], ["Al", 2.75, -0.02, 2.75], ["Al", -2.73, -2.78, 0.03], ["Al", 0.03, -2.78, -2.73], ["Al", 2.74, -2.78, -0.02], ["Al", -0.01, -2.78, 2.74]]}}}, "notes": {"on all the methods": ["Charges from +1 to −1 were calculated, in a supercell of 54 atoms whose images lie 11.6 Å apart. There, at one mean-value k-point, away from Γ, VASP relaxed 21 defect structures with PBEsol, and then, with r²SCAN, the best at each charge that the defect held. A relaxation stops, often at its first step in the second functional, once it is predicted to gain under 4 meV more in the first or 8 meV in the second (16 after its first step), and that gain is counted. One that runs out of steps may have up to 50 meV left. The size correction (after Kumagai and Oba) uses a static permittivity of 9.5. Of the structures in PBEsol, 12 began from random distortions, at charges of +1, 0 and −1. Where PBEsol left other forms near the best there, the lowest few were relaxed in r²SCAN too. That stage found no clearly lower state that is counted.", "Every value leaves out spin–orbit coupling, which in r²SCAN narrows the host's gap by 0.02 eV (1%).", "The host was relaxed with its symmetry kept. On a coarser k-mesh that both codes took, VASP's gap with the supercell's PAW files differs from our DFT code's in HSE06 by +0.004 eV (+0.2%), and in DD-RSH-CAM by +0.014 eV (+0.6%).", "DD-RSH-CAM's share of exact exchange comes from the electronic permittivity in r²SCAN, and wasn't made self-consistent. Fitted to the screening in the random-phase approximation on r²SCAN's bands, its inverse range is 1.23 Å⁻¹.", "The search can still miss a lower structure. In 91 settled defects of a random sample, twelve further random starting structures at each charge that they held lowered the least energy at some Fermi level by over 0.1 eV in 11, in r²SCAN's first supercell. The median of those falls was 0.4 eV (17% of the gap), and the largest 1.9 eV. Counting unstable charges too, 27 of 424 states fell by over 0.1 eV. This record's values include no such further random structures.", "To scale any error here, 0.1 eV is 4.4% of this crystal's gap in HSE06. The tests and other runs of ours that the methods' notes cite mostly used earlier builds of the programs."], "on r²SCAN": ["Aligned by the mean electrostatic potential, HSE06's valence-band top lies 0.30 eV below r²SCAN's, and its conduction-band bottom 0.05 eV above r²SCAN's, whose gap is 1.93 eV with the supercell's settings. Unless it is said below, a deep level stays put while those edges move, so its depth changes by that edge's shift.", "With r²SCAN, VASP also relaxed the states that are stable or nearly so in a larger supercell, of 128 atoms whose images lie 15.5 Å apart, and corrected them likewise. That changed their energies by +0.05 eV at 0, +0.09 eV at 0 with the hole trapped and −0.06 eV at −1. The results include those changes, while the structures and the relaxation that follows a capture are the first cell's. Any other charge takes the change of the nearest one that was repeated without a trapped carrier. Counting from the valence-band top, the first cell alone gave (0/−1) at 0.78 eV. A still larger cell might move (0/−1) by up to as much again, either way.", "At the level (0/−1) the hole is localised on and around one P (one with 3 Al and 1 Cd neighbours). Its energy is taken from the orbital that it empties, in the distorted cell with that orbital filled, since r²SCAN would spread it out, and moves with the valence-band top from r²SCAN to HSE06. It isn't known whether the defect can turn positive, since no starting structure put a second hole into the first one's distortion.", "At a charge of −1, it has 4 P at 2.51 Å, where Al had 4 P at 2.37 Å. At a charge of 0 the defect has the localised hole. 26% of its orbital is on one P, with 34% in all on two more P and 12% on one Cd nearby. The first P's 3 bonds to Al, of 2.32 Å, lengthen by between 0.02 and 0.05 Å, and its bond to Cd, of 2.52 Å, lengthens by 0.07 Å.", "The following capture's numbers are only for information, and aren't settled, since the carrier is loosely trapped, and in an earlier test in GaN such a one's emission came out 0.8 eV too low, or 23% of its gap. At a charge of 0 the defect can capture an electron from the conduction-band bottom, which frees 1.65 eV. The atoms then move, by 1.0 amu^½ Å in mass-weighted distance, and give 0.19 eV to phonons, so the emission peaks at 1.46 eV. Of that relaxation, 0.05 eV is the correction for the cell's size, mostly for the ions' polarisation beyond it. The motion and its forces are only those within the cell. By the forces that set off that motion, the phonons' mean energy is 43 meV, and so the Huang–Rhys factor is 4.3. That makes the band 0.21 eV wide at half its height in the cold, and 0.25 eV at 300 K. The two states' parabolas cross 2.9 eV up, which is the classical barrier to capture without light. Any error in HSE06's gap passes into these energies.", "With the Fermi level less than 0.42 eV below the conduction-band bottom its energy is below zero, so it would form until it had pushed the Fermi level back.", "In GaN, two holes that spread as far over their neighbours as this one still came out about 0.2 eV too deep, or 6% of its gap, in the larger supercell.", "The chemical potentials rest on energies at 0 K in r²SCAN, by our DFT code, of the elements, the host and any competing phases, each relaxed within its symmetry and searched for lower magnetic states in small cells. Those phases were picked from lists of known and predicted crystals by earlier calculations and learned potentials' estimates, so one may have been missed. Unmeasured cells that seem to be only the host with a little of the guest weren't counted.", "Only the nearest neighbours are listed, so longer bonds may be left out."], "on HSE06": ["Our DFT code then relaxed the perfect cell and four of the defect's structures in HSE06, on the same lattice. The perfect cell's atoms hardly moved. The valence-band top is the perfect cell's highest level, moved by HSE06's step from its k-point to the true top, and the gap of 2.3 eV is HSE06's by our DFT code.", "At each structure's end our DFT code searched for a lower electronic state, with the net spin free. The atoms were held in that search, so it can miss a state that is lower only once they have moved. For the states that count it found none more than 0.03 eV lower.", "With r²SCAN, VASP also relaxed the states that are stable or nearly so in a larger supercell, of 128 atoms whose images lie 15.5 Å apart, and corrected them likewise. That changed their energies by +0.09 eV at 0 and −0.06 eV at −1. HSE06 wasn't run in that cell, and its energies at those charges are given the same changes. A still larger cell might move a level by up to as much again, either way. Any other charge takes the change of the nearest one that was repeated without a trapped carrier. Where its own hole is spread and not trapped, that state takes the change of the one without it.", "As the Fermi level rises through the gap, the defect's charge goes from 0 to −1. (0/−1) lies 0.58 eV above the valence-band top and 1.70 eV below the conduction-band bottom. No positive state was found to be stable in the gap (but no starting structure put a second hole into the first one's distortion).", "Counting from the valence-band top, the study from r²SCAN's energies, in the same gap, has (0/−1) at 0.64 eV. That study's energy at a charge of 0 isn't plain r²SCAN's, whose self-interaction tends to spread a carrier. The trapped hole's energy is taken from its orbital, as calculated in the same structure without that carrier.", "At a charge of −1, it has 4 P at 2.49 Å, where Al had 4 P at 2.37 Å. At a charge of 0, with one unpaired electron and 58% of the atoms' spin on three P, it has 4 P at 2.47 to 2.57 Å, where Al had 4 P at 2.37 Å.", "The defect's own relaxation in HSE06 gained 0.01 eV at 0 and 0.00 eV at −1. At a charge of 0 a carrier has a wide orbital, which in so small a cell gains up to 0.12 eV too much by exchange with itself, so it may be bound that much less. With self-interaction taken out, the study in r²SCAN traps a hole 0.64 eV from the valence-band top, at a charge of 0. Methods can differ by half an eV or more on such a carrier, even on one structure.", "The following capture's numbers are only for information, and aren't settled, since a carrier has a wide orbital, which so small a cell confines. At a charge of 0 the defect can capture an electron from the conduction-band bottom, which frees 1.70 eV. The atoms then move, by 1.1 amu^½ Å in mass-weighted distance, and give 0.20 eV to phonons, so the emission peaks at 1.50 eV. Of that relaxation, 0.05 eV is the correction for the cell's size, mostly for the ions' polarisation beyond it. The motion and its forces are only those within the cell. By the forces that set off that motion, the phonons' mean energy is 43 meV, and so the Huang–Rhys factor is 4.7. That makes the band 0.22 eV wide at half its height in the cold, and 0.27 eV at 300 K. The two states' parabolas cross 2.8 eV up, which is the classical barrier to capture without light. Any error in HSE06's gap passes into these energies.", "These further numbers aren't settled. A state at a charge of +1 isn't counted, since a carrier is held only weakly or loosely, and a distortion that wasn't calculated might trap it. If it is counted, then by HSE06's own states, at +1, 0 and −1, the uncounted state at a charge of +1 misses being stable by 0.08 eV. The energy of so spread a hole depends on the cell. At its one k-point, the perfect crystal's highest filled level lies 0.12 eV below the valence-band top, and the hole gains up to 0.12 eV by exchange with itself.", "Only the nearest neighbours are listed, so longer bonds may be left out."], "on DD-RSH-CAM": ["Our DFT code then relaxed the perfect cell and four of the defect's structures in DD-RSH-CAM, on the same lattice. The perfect cell's atoms hardly moved. The valence-band top is the perfect cell's highest level, moved by DD-RSH-CAM's step from its k-point to the true top, and the gap of 2.5 eV is DD-RSH-CAM's by our DFT code. DD-RSH-CAM's share of exact exchange falls from 100% at short range to 14% at long range, which is the inverse of the crystal's electronic permittivity, and is half way between at 0.4 Å.", "At each structure's end our DFT code searched for a lower electronic state, with the net spin free. The atoms were held in that search, so it can miss a state that is lower only once they have moved. For the states that count it found none more than 0.03 eV lower.", "With r²SCAN, VASP also relaxed the states that are stable or nearly so in a larger supercell, of 128 atoms whose images lie 15.5 Å apart, and corrected them likewise. That changed their energies by +0.09 eV at 0 and −0.06 eV at −1. DD-RSH-CAM wasn't run in that cell, and its energies at those charges are given the same changes. A still larger cell might move a level by up to as much again, either way. Any other charge takes the change of the nearest one that was repeated without a trapped carrier. Where its own hole is spread and not trapped, that state takes the change of the one without it.", "Its levels in DD-RSH-CAM aren't settled, since at a charge of 0 a carrier has a wide orbital, which in so small a cell gains up to 0.2 eV too much by exchange with itself.", "Counting from the valence-band top, the study from r²SCAN's energies, in HSE06's gap of 2.3 eV, has (0/−1) at 0.64 eV. That puts (0/−1) 1.65 eV below HSE06's conduction-band bottom. That study's energy at a charge of 0 isn't plain r²SCAN's, whose self-interaction tends to spread a carrier. The trapped hole's energy is taken from its orbital, as calculated in the same structure without that carrier.", "These further numbers aren't settled. A state at a charge of +1 isn't counted, since a carrier is held only weakly or loosely, and a distortion that wasn't calculated might trap it. If it is counted, then by DD-RSH-CAM's own states, at +1, 0 and −1, (+1/0) lies 0.05 eV above the valence-band top, and (0/−1) lies 0.72 eV above the valence-band top. The energy of so spread a hole depends on the cell. At its one k-point, the perfect crystal's highest filled level lies 0.12 eV below the valence-band top, and the hole gains up to 0.24 eV by exchange with itself."]}, "run_times": ["HSE06 single point, with a search for lower states, in our DFT code, 2 runs (54 atoms): 29 to 66 s each on 8 vCPUs (AMD EPYC).", "HSE06 relaxation, with a search for lower states, in our DFT code, 5 runs (54 atoms): 26 to 404 s each on 8 vCPUs (AMD EPYC, Intel Xeon).", "HSE06 band edges of the host in our DFT code (2 atoms): 4 s on 16 vCPUs (AMD EPYC).", "DD-RSH-CAM single point, with a search for lower states, in our DFT code (54 atoms): 87 s on 8 vCPUs (AMD EPYC).", "DD-RSH-CAM relaxation, with a search for lower states, in our DFT code, 5 runs (54 atoms): 34 to 551 s each on 8 vCPUs (AMD EPYC, Intel Xeon).", "DD-RSH-CAM band edges of the host in our DFT code (2 atoms): 5 s on 16 vCPUs (AMD EPYC).", "HSE06 single point of a reference in our DFT code, 2 runs (1 to 2 atoms): 11 to 17 s each on 8 vCPUs (AMD EPYC).", "r²SCAN single point, with a search for lower states, in our DFT code, 3 runs (54 atoms): 22 to 38 s each on 8 vCPUs (AMD EPYC, Intel Xeon).", "r²SCAN single point of a reference in our DFT code, 2 runs (1 to 2 atoms): 2 to 5 s each on 8 vCPUs (AMD EPYC)."]}